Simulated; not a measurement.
{"material": "amorphous Hf₀.₈Si₀.₂O₂ on 4H-SiC", "family": "amorphous insulators on GaN and silicon carbide", "design": {"channel": "4H-SiC", "host": "Hf", "guest": "Si", "share": 0.2, "nitrogen": 0}, "what": "one periodic stack of amorphous Hf₀.₈Si₀.₂O₂ and 4H-SiC(0001), with two interfaces", "formula": "Hf24C120H24O72Si126", "method": "Quenched from the melt with the learned potential PET-MAD, and partly relaxed in r²SCAN with the channel's inner planes held. The barriers use this stack's line-up, HSE06 edges for the channel, and dielectric-dependent PBE0 edges for the vibrating glass. The channel is two mirrored halves, whose backs are capped with hydrogen and face each other across a gap.", "check_against_measurements": {"summary": "Barriers for holes were compared with 18 photoemission values from three groups, mostly of simple oxides on GaN. A change of insulator within one group's values was 0.63 eV off, against 1.03 eV for predicting no change, but among the metal oxides alone it was hardly better than predicting no change. Barriers for electrons failed the same check (1.6 eV off, no better than no change), and oxynitrides, the interface's own dipole and the other properties are unchecked.", "properties": {"barrier for holes": {"bar": "missed, with an error in a change of 0.63 eV, where 0.5 was allowed and predicting no change gives 1.03", "least_change_taken_as_resolved": "0.65 eV"}}, "failed": {"barrier for electrons": "an error in a change of 1.63 eV, against a bar of 0.50 and 1.60 for predicting no change"}}, "known_limit": "Against 12 measured cases on GaN and SiC, ten of this method's conduction edges were within about 0.8 eV, as often high as low. MgO's was about 3 eV too low, and that of an oxide of Al and Ti 1.5 eV too high. So a change in the barrier for electrons between insulators was no better than predicting none.", "caveats": ["By our own rule, a cell is partly crystallised if its cations' strongest Bragg peak is over half a perfect crystal's. Glassy ones have 0.15 to 0.4 of it, and some lie between.", "The hybrid's gaps of these glasses can miss those of real films by about 2 eV either way. Silica's is 9.9 eV against a measured 8.9 (Afanas'ev and Stesmans, 2000), and MgO's barriers on GaN are 2.3 eV for holes and 0.1 for electrons, against a measured 1.2 and 2.8 (Supardan and colleagues, 2019)."], "against_photoemission": "This very pair wasn't compared. In the check's HfO₂ on 4H-SiC, the insulator's conduction edge over the channel's valence edge is 0.23 eV above one group's measured value, and the barrier for holes is 0.57 eV above one group's measured value. This design may miss by another amount.", "quench_ps": 13.8, "partly_crystallised": false, "strongest_bragg_peak_of_the_cations": 0.301, "barriers_ev": {"electrons": 0.719, "holes": 2.739}, "r2scan_gap_at_one_k_point_ev": 2.99, "largest_force_left_ev_angstrom": 0.063, "structure_from_learned_potential": {"lattice_angstrom": [[9.228, 5.328, 0.0], [-9.228, 5.328, 0.0], [0.0, 0.0, 43.431]], "sites_fractional": [["Si", 0.003, 0.5024, 0.6317], ["Si", 0.1672, 0.8332, 0.6305], ["Si", 0.0008, 0.0031, 0.6314], ["Si", 0.1649, 0.3342, 0.6331], ["Si", 0.3345, 0.6703, 0.6304], ["Si", 0.3363, 0.1664, 0.6308], ["Si", 0.5002, 0.4985, 0.6351], ["Si", 0.6663, 0.831, 0.6305], ["Si", 0.505, 0.9982, 0.6315], ["Si", 0.6717, 0.3368, 0.6305], ["Si", 0.8363, 0.6705, 0.6316], ["Si", 0.8346, 0.1663, 0.6306], ["C", 0.1674, 0.6675, 0.616], ["C", 0.3374, 0.9997, 0.6173], ["C", 0.1686, 0.1693, 0.6179], ["C", 0.3334, 0.4997, 0.6187], ["C", 0.5012, 0.8336, 0.6158], ["C", 0.5021, 0.3347, 0.6176], ["C", 0.6658, 0.6634, 0.6176], ["C", 0.8343, 0.0001, 0.6167], ["C", 0.6683, 0.1668, 0.6167], ["C", 0.8372, 0.5038, 0.6171], ["C", 0.002, 0.8377, 0.6164], ["C", 0.0005, 0.3337, 0.617], ["Si", 0.1664, 0.6666, 0.5729], ["Si", 0.3343, 0.9999, 0.5733], ["Si", 0.1668, 0.1674, 0.5735], ["Si", 0.3334, 0.4996, 0.5741], ["Si", 0.4999, 0.8334, 0.5728], ["Si", 0.5004, 0.3342, 0.5736], ["Si", 0.6659, 0.6652, 0.5738], ["Si", 0.8336, 0.9998, 0.5731], ["Si", 0.6667, 0.1664, 0.5731], ["Si", 0.8342, 0.501, 0.5733], ["Si", 0.0, 0.8342, 0.5731], ["Si", 0.0003, 0.3335, 0.5733], ["C", 0.1667, 0.5, 0.5586], ["C", 0.3333, 0.8333, 0.5586], ["C", 0.1667, 1.0, 0.5586], ["C", 0.3333, 0.3333, 0.5586], ["C", 0.5, 0.6667, 0.5586], ["C", 0.5, 0.1667, 0.5586], ["C", 0.6667, 0.5, 0.5586], ["C", 0.8333, 0.8333, 0.5586], ["C", 0.6667, 1.0, 0.5586], ["C", 0.8333, 0.3333, 0.5586], ["C", 0.0, 0.6667, 0.5586], ["C", 0.0, 0.1667, 0.5586], ["Si", 0.1667, 0.5, 0.515], ["Si", 0.3333, 0.8333, 0.515], ["Si", 0.1667, 1.0, 0.515], ["Si", 0.3333, 0.3333, 0.515], ["Si", 0.5, 0.6667, 0.515], ["Si", 0.5, 0.1667, 0.515], ["Si", 0.6667, 0.5, 0.515], ["Si", 0.8333, 0.8333, 0.515], ["Si", 0.6667, 1.0, 0.515], ["Si", 0.8333, 0.3333, 0.515], ["Si", 0.0, 0.6667, 0.515], ["Si", 0.0, 0.1667, 0.515], ["C", 0.1667, 0.6667, 0.5005], ["C", 0.3333, 0.0, 0.5005], ["C", 0.1667, 0.1667, 0.5005], ["C", 0.3333, 0.5, 0.5005], ["C", 0.5, 0.8333, 0.5005], ["C", 0.5, 0.3333, 0.5005], ["C", 0.6667, 0.6667, 0.5005], ["C", 0.8333, 0.0, 0.5005], ["C", 0.6667, 0.1667, 0.5005], ["C", 0.8333, 0.5, 0.5005], ["C", 0.0, 0.8333, 0.5005], ["C", 0.0, 0.3333, 0.5005], ["Si", 0.1667, 0.6667, 0.457], ["Si", 0.3333, 0.0, 0.457], ["Si", 0.1667, 0.1667, 0.457], ["Si", 0.3333, 0.5, 0.457], ["Si", 0.5, 0.8333, 0.457], ["Si", 0.5, 0.3333, 0.457], ["Si", 0.6667, 0.6667, 0.457], ["Si", 0.8333, 0.0, 0.457], ["Si", 0.6667, 0.1667, 0.457], ["Si", 0.8333, 0.5, 0.457], ["Si", 0.0, 0.8333, 0.457], ["Si", 0.0, 0.3333, 0.457], ["C", 1.0, 0.5, 0.4427], ["C", 0.1667, 0.8333, 0.4427], ["C", 0.0, 0.0, 0.4427], ["C", 0.1667, 0.3333, 0.4427], ["C", 0.3333, 0.6667, 0.4427], ["C", 0.3333, 0.1667, 0.4427], ["C", 0.5, 0.5, 0.4427], ["C", 0.6667, 0.8333, 0.4427], ["C", 0.5, 1.0, 0.4427], ["C", 0.6667, 0.3333, 0.4427], ["C", 0.8333, 0.6667, 0.4427], ["C", 0.8333, 0.1667, 0.4427], ["Si", 1.0, 0.5, 0.3991], ["Si", 0.1667, 0.8333, 0.3991], ["Si", 0.0, 0.0, 0.3991], ["Si", 0.1667, 0.3333, 0.3991], ["Si", 0.3333, 0.6667, 0.3991], ["Si", 0.3333, 0.1667, 0.3991], ["Si", 0.5, 0.5, 0.3991], ["Si", 0.6667, 0.8333, 0.3991], ["Si", 0.5, 1.0, 0.3991], ["Si", 0.6667, 0.3333, 0.3991], ["Si", 0.8333, 0.6667, 0.3991], ["Si", 0.8333, 0.1667, 0.3991], ["C", 0.1667, 0.6667, 0.3846], ["C", 0.3333, 0.0, 0.3846], ["C", 0.1667, 0.1667, 0.3846], ["C", 0.3333, 0.5, 0.3846], ["C", 0.5, 0.8333, 0.3846], ["C", 0.5, 0.3333, 0.3846], ["C", 0.6667, 0.6667, 0.3846], ["C", 0.8333, 0.0, 0.3846], ["C", 0.6667, 0.1667, 0.3846], ["C", 0.8333, 0.5, 0.3846], ["C", 0.0, 0.8333, 0.3846], ["C", 0.0, 0.3333, 0.3846], ["H", 0.1667, 0.6667, 0.3599], ["H", 0.3333, 0.0, 0.3599], ["H", 0.1667, 0.1667, 0.3599], ["H", 0.3333, 0.5, 0.3599], ["H", 0.5, 0.8333, 0.3599], ["H", 0.5, 0.3333, 0.3599], ["H", 0.6667, 0.6667, 0.3599], ["H", 0.8333, 0.0, 0.3599], ["H", 0.6667, 0.1667, 0.3599], ["H", 0.8333, 0.5, 0.3599], ["H", 0.0, 0.8333, 0.3599], ["H", 0.0, 0.3333, 0.3599], ["Si", 0.9942, 0.5011, 0.9985], ["Si", 0.1667, 0.8385, 0.0005], ["Si", 0.9996, 0.0027, 0.0003], ["Si", 0.1605, 0.3324, 0.0], ["Si", 0.3247, 0.6605, 0.9967], ["Si", 0.3318, 0.1707, 0.0012], ["Si", 0.5009, 0.5042, 0.9994], ["Si", 0.6633, 0.8374, 0.9986], ["Si", 0.4948, 0.0029, 0.9993], ["Si", 0.6665, 0.3363, 0.0001], ["Si", 0.8339, 0.6707, 1.0], ["Si", 0.8302, 0.1677, 0.9988], ["C", 0.1632, 0.6671, 0.013], ["C", 0.3325, 0.0036, 0.015], ["C", 0.1642, 0.1684, 0.0148], ["C", 0.3311, 0.4992, 0.0133], ["C", 0.4932, 0.8324, 0.0124], ["C", 0.5007, 0.3377, 0.0144], ["C", 0.6661, 0.6713, 0.0134], ["C", 0.8316, 0.0021, 0.0137], ["C", 0.6643, 0.1673, 0.0139], ["C", 0.8308, 0.5025, 0.0144], ["C", 0.999, 0.8365, 0.015], ["C", 0.9951, 0.3346, 0.014], ["Si", 0.1662, 0.6664, 0.0571], ["Si", 0.3335, 0.0005, 0.0582], ["Si", 0.1661, 0.1669, 0.0581], ["Si", 0.333, 0.5, 0.0574], ["Si", 0.4982, 0.8328, 0.0569], ["Si", 0.5005, 0.3345, 0.0579], ["Si", 0.6665, 0.6676, 0.0575], ["Si", 0.833, 0.0004, 0.0576], ["Si", 0.6665, 0.1666, 0.0577], ["Si", 0.8332, 0.5004, 0.0578], ["Si", 0.9997, 0.8338, 0.0581], ["Si", 0.9988, 0.3335, 0.0576], ["C", 0.1667, 0.5, 0.0723], ["C", 0.3333, 0.8333, 0.0723], ["C", 0.1667, 1.0, 0.0723], ["C", 0.3333, 0.3333, 0.0723], ["C", 0.5, 0.6667, 0.0723], ["C", 0.5, 0.1667, 0.0723], ["C", 0.6667, 0.5, 0.0723], ["C", 0.8333, 0.8333, 0.0723], ["C", 0.6667, 1.0, 0.0723], ["C", 0.8333, 0.3333, 0.0723], ["C", 0.0, 0.6667, 0.0723], ["C", 0.0, 0.1667, 0.0723], ["Si", 0.1667, 0.5, 0.1159], ["Si", 0.3333, 0.8333, 0.1159], ["Si", 0.1667, 1.0, 0.1159], ["Si", 0.3333, 0.3333, 0.1159], ["Si", 0.5, 0.6667, 0.1159], ["Si", 0.5, 0.1667, 0.1159], ["Si", 0.6667, 0.5, 0.1159], ["Si", 0.8333, 0.8333, 0.1159], ["Si", 0.6667, 1.0, 0.1159], ["Si", 0.8333, 0.3333, 0.1159], ["Si", 0.0, 0.6667, 0.1159], ["Si", 0.0, 0.1667, 0.1159], ["C", 0.1667, 0.6667, 0.1305], ["C", 0.3333, 0.0, 0.1305], ["C", 0.1667, 0.1667, 0.1305], ["C", 0.3333, 0.5, 0.1305], ["C", 0.5, 0.8333, 0.1305], ["C", 0.5, 0.3333, 0.1305], ["C", 0.6667, 0.6667, 0.1305], ["C", 0.8333, 0.0, 0.1305], ["C", 0.6667, 0.1667, 0.1305], ["C", 0.8333, 0.5, 0.1305], ["C", 0.0, 0.8333, 0.1305], ["C", 0.0, 0.3333, 0.1305], ["Si", 0.1667, 0.6667, 0.1739], ["Si", 0.3333, 0.0, 0.1739], ["Si", 0.1667, 0.1667, 0.1739], ["Si", 0.3333, 0.5, 0.1739], ["Si", 0.5, 0.8333, 0.1739], ["Si", 0.5, 0.3333, 0.1739], ["Si", 0.6667, 0.6667, 0.1739], ["Si", 0.8333, 0.0, 0.1739], ["Si", 0.6667, 0.1667, 0.1739], ["Si", 0.8333, 0.5, 0.1739], ["Si", 0.0, 0.8333, 0.1739], ["Si", 0.0, 0.3333, 0.1739], ["C", 1.0, 0.5, 0.1883], ["C", 0.1667, 0.8333, 0.1883], ["C", 0.0, 0.0, 0.1883], ["C", 0.1667, 0.3333, 0.1883], ["C", 0.3333, 0.6667, 0.1883], ["C", 0.3333, 0.1667, 0.1883], ["C", 0.5, 0.5, 0.1883], ["C", 0.6667, 0.8333, 0.1883], ["C", 0.5, 1.0, 0.1883], ["C", 0.6667, 0.3333, 0.1883], ["C", 0.8333, 0.6667, 0.1883], ["C", 0.8333, 0.1667, 0.1883], ["Si", 1.0, 0.5, 0.2319], ["Si", 0.1667, 0.8333, 0.2319], ["Si", 0.0, 0.0, 0.2319], ["Si", 0.1667, 0.3333, 0.2319], ["Si", 0.3333, 0.6667, 0.2319], ["Si", 0.3333, 0.1667, 0.2319], ["Si", 0.5, 0.5, 0.2319], ["Si", 0.6667, 0.8333, 0.2319], ["Si", 0.5, 1.0, 0.2319], ["Si", 0.6667, 0.3333, 0.2319], ["Si", 0.8333, 0.6667, 0.2319], ["Si", 0.8333, 0.1667, 0.2319], ["C", 0.1667, 0.6667, 0.2464], ["C", 0.3333, 0.0, 0.2464], ["C", 0.1667, 0.1667, 0.2464], ["C", 0.3333, 0.5, 0.2464], ["C", 0.5, 0.8333, 0.2464], ["C", 0.5, 0.3333, 0.2464], ["C", 0.6667, 0.6667, 0.2464], ["C", 0.8333, 0.0, 0.2464], ["C", 0.6667, 0.1667, 0.2464], ["C", 0.8333, 0.5, 0.2464], ["C", 0.0, 0.8333, 0.2464], ["C", 0.0, 0.3333, 0.2464], ["H", 0.1667, 0.6667, 0.2711], ["H", 0.3333, 0.0, 0.2711], ["H", 0.1667, 0.1667, 0.2711], ["H", 0.3333, 0.5, 0.2711], ["H", 0.5, 0.8333, 0.2711], ["H", 0.5, 0.3333, 0.2711], ["H", 0.6667, 0.6667, 0.2711], ["H", 0.8333, 0.0, 0.2711], ["H", 0.6667, 0.1667, 0.2711], ["H", 0.8333, 0.5, 0.2711], ["H", 0.0, 0.8333, 0.2711], ["H", 0.0, 0.3333, 0.2711], ["O", 0.7007, 0.6596, 0.9089], ["Hf", 0.9835, 0.1841, 0.7029], ["O", 0.0277, 0.9684, 0.7927], ["O", 0.4779, 0.3067, 0.8556], ["O", 0.3349, 0.1593, 0.6684], ["O", 0.6508, 0.1782, 0.9137], ["Hf", 0.3189, 0.8723, 0.8173], ["Hf", 0.5186, 0.8049, 0.7007], ["O", 0.5258, 0.9965, 0.6703], ["O", 0.9721, 0.9411, 0.9019], ["O", 0.4931, 0.4862, 0.6726], ["O", 0.5625, 0.8349, 0.8967], ["O", 0.1594, 0.6774, 0.7277], ["O", 0.1389, 0.8437, 0.8421], ["O", 0.9295, 0.7599, 0.7348], ["O", 0.1914, 0.2844, 0.9083], ["O", 0.2156, 0.9909, 0.7183], ["Si", 0.5482, 0.5367, 0.9251], ["O", 0.3986, 0.0664, 0.8411], ["Hf", 0.1936, 0.062, 0.7618], ["O", 0.2134, 0.5968, 0.8867], ["Hf", 0.5378, 0.2359, 0.8117], ["O", 0.8662, 0.4883, 0.7604], ["O", 0.001, 0.0107, 0.6707], ["O", 0.6439, 0.8207, 0.7927], ["O", 0.1727, 0.6409, 0.8298], ["O", 0.4959, 0.0195, 0.9606], ["Hf", 0.0121, 0.9358, 0.8384], ["O", 0.6752, 0.5169, 0.7273], ["O", 0.8476, 0.6816, 0.9624], ["O", 0.8549, 0.6915, 0.6689], ["O", 0.1683, 0.8577, 0.9634], ["Hf", 0.2101, 0.4742, 0.9253], ["O", 0.4316, 0.8844, 0.7314], ["O", 0.3554, 0.554, 0.822], ["O", 0.308, 0.2543, 0.7243], ["O", 0.6478, 0.4671, 0.8193], ["Hf", 0.173, 0.5372, 0.6996], ["O", 0.1453, 0.3297, 0.6717], ["O", 0.0745, 0.737, 0.9066], ["O", 0.3048, 0.7045, 0.7802], ["Hf", 0.6609, 0.1804, 0.6949], ["Hf", 0.0069, 0.8271, 0.9367], ["O", 0.3384, 0.0959, 0.8993], ["Si", 0.2835, 0.7935, 0.7502], ["Hf", 0.0133, 0.8459, 0.6932], ["O", 0.7678, 0.6814, 0.7777], ["Hf", 0.7614, 0.8519, 0.8841], ["O", 0.1405, 0.3204, 0.9627], ["O", 0.0865, 0.4202, 0.7907], ["O", 0.9749, 0.4907, 0.961], ["O", 0.473, 0.8475, 0.8398], ["Hf", 0.4789, 0.1917, 0.933], ["O", 0.3406, 0.1793, 0.964], ["Hf", 0.8326, 0.3687, 0.9274], ["O", 0.9887, 0.3372, 0.9141], ["O", 0.0068, 0.0532, 0.7348], ["O", 0.4204, 0.5511, 0.9073], ["O", 0.0712, 0.3644, 0.728], ["O", 0.3356, 0.684, 0.6682], ["O", 0.8382, 0.4756, 0.8846], ["O", 0.465, 0.498, 0.767], ["O", 0.5005, 0.18, 0.7172], ["O", 0.8366, 0.087, 0.78], ["O", 0.3034, 0.6292, 0.9596], ["O", 0.5096, 0.0235, 0.7957], ["O", 0.5137, 0.5152, 0.9613], ["Hf", 0.8245, 0.8963, 0.7612], ["O", 0.3701, 0.1915, 0.7852], ["O", 0.8721, 0.7157, 0.8572], ["O", 0.813, 0.0434, 0.9056], ["O", 0.5571, 0.3969, 0.9114], ["O", 0.0058, 0.006, 0.9618], ["Si", 0.3379, 0.1477, 0.8648], ["O", 0.6562, 0.8282, 0.6673], ["Hf", 0.571, 0.6025, 0.8023], ["Si", 0.3452, 0.1445, 0.7045], ["O", 0.1592, 0.8323, 0.6679], ["O", 0.8256, 0.9576, 0.8433], ["O", 0.3874, 0.6004, 0.7171], ["O", 0.2334, 0.8902, 0.7723], ["O", 0.7427, 0.2489, 0.8049], ["Hf", 0.6389, 0.9881, 0.9319], ["O", 0.6681, 0.3341, 0.9619], ["O", 0.6914, 0.8546, 0.7276], ["O", 0.021, 0.5066, 0.6691], ["O", 0.805, 0.2007, 0.727], ["Hf", 0.0401, 0.6503, 0.8678], ["O", 0.1824, 0.1165, 0.8522], ["O", 0.6866, 0.3354, 0.6679], ["O", 0.5938, 0.6518, 0.8542], ["Hf", 0.893, 0.3155, 0.7691], ["Si", 0.2233, 0.5618, 0.8041], ["Hf", 0.4727, 0.4683, 0.7209], ["O", 0.6594, 0.8532, 0.9611], ["Hf", 0.0111, 0.1517, 0.9275], ["O", 0.8333, 0.1626, 0.6692], ["Si", 0.8113, 0.6002, 0.7501], ["Hf", 0.6733, 0.5119, 0.8671], ["O", 0.8229, 0.1606, 0.9601], ["Hf", 0.6776, 0.0062, 0.8114], ["Hf", 0.4118, 0.6715, 0.8671]]}, "structure_after_r2scan": {"lattice_angstrom": [[9.228, 5.328, 0.0], [-9.228, 5.328, 0.0], [0.0, 0.0, 43.431]], "sites_fractional": [["Si", 0.003, 0.5007, 0.6319], ["Si", 0.1656, 0.832, 0.6307], ["Si", 0.0004, 0.0012, 0.6305], ["Si", 0.1645, 0.3316, 0.6326], ["Si", 0.3341, 0.6681, 0.6306], ["Si", 0.3358, 0.1644, 0.631], ["Si", 0.5009, 0.4972, 0.6349], ["Si", 0.6666, 0.8313, 0.6306], ["Si", 0.5037, 0.9969, 0.6312], ["Si", 0.6711, 0.3346, 0.6308], ["Si", 0.8357, 0.6697, 0.6319], ["Si", 0.8345, 0.1651, 0.6297], ["C", 0.1674, 0.6667, 0.6165], ["C", 0.336, 0.9983, 0.6173], ["C", 0.169, 0.1676, 0.6176], ["C", 0.3335, 0.4983, 0.6187], ["C", 0.5006, 0.8319, 0.616], ["C", 0.5016, 0.3328, 0.6178], ["C", 0.6658, 0.6634, 0.6177], ["C", 0.834, 0.9989, 0.6163], ["C", 0.6679, 0.1656, 0.6164], ["C", 0.8367, 0.5025, 0.6175], ["C", 0.001, 0.8355, 0.6161], ["C", 0.0006, 0.3328, 0.6167], ["Si", 0.1666, 0.6666, 0.5731], ["Si", 0.334, 0.9995, 0.5733], ["Si", 0.1671, 0.1671, 0.5734], ["Si", 0.3334, 0.4993, 0.574], ["Si", 0.4997, 0.833, 0.5729], ["Si", 0.5003, 0.3338, 0.5737], ["Si", 0.666, 0.6653, 0.5738], ["Si", 0.8334, 0.9995, 0.5729], ["Si", 0.6666, 0.1662, 0.5729], ["Si", 0.8342, 0.5008, 0.5735], ["Si", 0.9998, 0.8337, 0.573], ["Si", 0.0003, 0.3335, 0.5732], ["C", 0.1667, 0.5, 0.5586], ["C", 0.3333, 0.8333, 0.5586], ["C", 0.1667, 1.0, 0.5586], ["C", 0.3333, 0.3333, 0.5586], ["C", 0.5, 0.6667, 0.5586], ["C", 0.5, 0.1667, 0.5586], ["C", 0.6667, 0.5, 0.5586], ["C", 0.8333, 0.8333, 0.5586], ["C", 0.6667, 1.0, 0.5586], ["C", 0.8333, 0.3333, 0.5586], ["C", 0.0, 0.6667, 0.5586], ["C", 0.0, 0.1667, 0.5586], ["Si", 0.1667, 0.5, 0.515], ["Si", 0.3333, 0.8333, 0.515], ["Si", 0.1667, 1.0, 0.515], ["Si", 0.3333, 0.3333, 0.515], ["Si", 0.5, 0.6667, 0.515], ["Si", 0.5, 0.1667, 0.515], ["Si", 0.6667, 0.5, 0.515], ["Si", 0.8333, 0.8333, 0.515], ["Si", 0.6667, 1.0, 0.515], ["Si", 0.8333, 0.3333, 0.515], ["Si", 0.0, 0.6667, 0.515], ["Si", 0.0, 0.1667, 0.515], ["C", 0.1667, 0.6667, 0.5005], ["C", 0.3333, 0.0, 0.5005], ["C", 0.1667, 0.1667, 0.5005], ["C", 0.3333, 0.5, 0.5005], ["C", 0.5, 0.8333, 0.5005], ["C", 0.5, 0.3333, 0.5005], ["C", 0.6667, 0.6667, 0.5005], ["C", 0.8333, 0.0, 0.5005], ["C", 0.6667, 0.1667, 0.5005], ["C", 0.8333, 0.5, 0.5005], ["C", 0.0, 0.8333, 0.5005], ["C", 0.0, 0.3333, 0.5005], ["Si", 0.1667, 0.6667, 0.457], ["Si", 0.3333, 0.0, 0.457], ["Si", 0.1667, 0.1667, 0.457], ["Si", 0.3333, 0.5, 0.457], ["Si", 0.5, 0.8333, 0.457], ["Si", 0.5, 0.3333, 0.457], ["Si", 0.6667, 0.6667, 0.457], ["Si", 0.8333, 0.0, 0.457], ["Si", 0.6667, 0.1667, 0.457], ["Si", 0.8333, 0.5, 0.457], ["Si", 0.0, 0.8333, 0.457], ["Si", 0.0, 0.3333, 0.457], ["C", 1.0, 0.5, 0.4427], ["C", 0.1667, 0.8333, 0.4427], ["C", 0.0, 0.0, 0.4427], ["C", 0.1667, 0.3333, 0.4427], ["C", 0.3333, 0.6667, 0.4427], ["C", 0.3333, 0.1667, 0.4427], ["C", 0.5, 0.5, 0.4427], ["C", 0.6667, 0.8333, 0.4427], ["C", 0.5, 1.0, 0.4427], ["C", 0.6667, 0.3333, 0.4427], ["C", 0.8333, 0.6667, 0.4427], ["C", 0.8333, 0.1667, 0.4427], ["Si", 1.0, 0.5, 0.3991], ["Si", 0.1667, 0.8333, 0.3991], ["Si", 0.0, 0.0, 0.3991], ["Si", 0.1667, 0.3333, 0.3991], ["Si", 0.3333, 0.6667, 0.3991], ["Si", 0.3333, 0.1667, 0.3991], ["Si", 0.5, 0.5, 0.3991], ["Si", 0.6667, 0.8333, 0.3991], ["Si", 0.5, 1.0, 0.3991], ["Si", 0.6667, 0.3333, 0.3991], ["Si", 0.8333, 0.6667, 0.3991], ["Si", 0.8333, 0.1667, 0.3991], ["C", 0.1667, 0.6667, 0.3846], ["C", 0.3333, 0.0, 0.3846], ["C", 0.1667, 0.1667, 0.3846], ["C", 0.3333, 0.5, 0.3846], ["C", 0.5, 0.8333, 0.3846], ["C", 0.5, 0.3333, 0.3846], ["C", 0.6667, 0.6667, 0.3846], ["C", 0.8333, 0.0, 0.3846], ["C", 0.6667, 0.1667, 0.3846], ["C", 0.8333, 0.5, 0.3846], ["C", 0.0, 0.8333, 0.3846], ["C", 0.0, 0.3333, 0.3846], ["H", 0.1667, 0.6667, 0.3599], ["H", 0.3333, 0.0, 0.3599], ["H", 0.1667, 0.1667, 0.3599], ["H", 0.3333, 0.5, 0.3599], ["H", 0.5, 0.8333, 0.3599], ["H", 0.5, 0.3333, 0.3599], ["H", 0.6667, 0.6667, 0.3599], ["H", 0.8333, 0.0, 0.3599], ["H", 0.6667, 0.1667, 0.3599], ["H", 0.8333, 0.5, 0.3599], ["H", 0.0, 0.8333, 0.3599], ["H", 0.0, 0.3333, 0.3599], ["Si", 0.9955, 0.4989, 0.9988], ["Si", 0.1674, 0.8362, 0.0006], ["Si", 0.0001, 0.9998, 0.0003], ["Si", 0.1615, 0.33, 0.0003], ["Si", 0.3262, 0.6585, 0.997], ["Si", 0.3326, 0.1684, 0.0012], ["Si", 0.5021, 0.5017, 0.9996], ["Si", 0.6641, 0.8351, 0.9989], ["Si", 0.4957, 0.0003, 0.9996], ["Si", 0.6668, 0.3339, 0.0002], ["Si", 0.8346, 0.6682, 0.0002], ["Si", 0.8308, 0.1661, 0.9988], ["C", 0.1644, 0.6655, 0.013], ["C", 0.3331, 0.0016, 0.015], ["C", 0.1649, 0.1661, 0.0147], ["C", 0.3322, 0.4971, 0.0134], ["C", 0.4941, 0.8305, 0.0125], ["C", 0.5011, 0.3356, 0.0144], ["C", 0.6668, 0.6692, 0.0135], ["C", 0.8326, 0.0006, 0.0135], ["C", 0.6649, 0.1655, 0.0139], ["C", 0.8316, 0.5003, 0.0144], ["C", 0.9997, 0.8343, 0.015], ["C", 0.9964, 0.3329, 0.014], ["Si", 0.1663, 0.6661, 0.0572], ["Si", 0.3335, 0.0001, 0.0581], ["Si", 0.1662, 0.1664, 0.0581], ["Si", 0.3332, 0.4995, 0.0574], ["Si", 0.4982, 0.8324, 0.057], ["Si", 0.5005, 0.334, 0.0579], ["Si", 0.6667, 0.6673, 0.0575], ["Si", 0.8332, 0.0002, 0.0575], ["Si", 0.6665, 0.1663, 0.0577], ["Si", 0.8331, 0.5, 0.0578], ["Si", 0.9998, 0.8335, 0.0581], ["Si", 0.9989, 0.3331, 0.0576], ["C", 0.1667, 0.5, 0.0723], ["C", 0.3333, 0.8333, 0.0723], ["C", 0.1667, 1.0, 0.0723], ["C", 0.3333, 0.3333, 0.0723], ["C", 0.5, 0.6667, 0.0723], ["C", 0.5, 0.1667, 0.0723], ["C", 0.6667, 0.5, 0.0723], ["C", 0.8333, 0.8333, 0.0723], ["C", 0.6667, 1.0, 0.0723], ["C", 0.8333, 0.3333, 0.0723], ["C", 0.0, 0.6667, 0.0723], ["C", 0.0, 0.1667, 0.0723], ["Si", 0.1667, 0.5, 0.1159], ["Si", 0.3333, 0.8333, 0.1159], ["Si", 0.1667, 1.0, 0.1159], ["Si", 0.3333, 0.3333, 0.1159], ["Si", 0.5, 0.6667, 0.1159], ["Si", 0.5, 0.1667, 0.1159], ["Si", 0.6667, 0.5, 0.1159], ["Si", 0.8333, 0.8333, 0.1159], ["Si", 0.6667, 1.0, 0.1159], ["Si", 0.8333, 0.3333, 0.1159], ["Si", 0.0, 0.6667, 0.1159], ["Si", 0.0, 0.1667, 0.1159], ["C", 0.1667, 0.6667, 0.1305], ["C", 0.3333, 0.0, 0.1305], ["C", 0.1667, 0.1667, 0.1305], ["C", 0.3333, 0.5, 0.1305], ["C", 0.5, 0.8333, 0.1305], ["C", 0.5, 0.3333, 0.1305], ["C", 0.6667, 0.6667, 0.1305], ["C", 0.8333, 0.0, 0.1305], ["C", 0.6667, 0.1667, 0.1305], ["C", 0.8333, 0.5, 0.1305], ["C", 0.0, 0.8333, 0.1305], ["C", 0.0, 0.3333, 0.1305], ["Si", 0.1667, 0.6667, 0.1739], ["Si", 0.3333, 0.0, 0.1739], ["Si", 0.1667, 0.1667, 0.1739], ["Si", 0.3333, 0.5, 0.1739], ["Si", 0.5, 0.8333, 0.1739], ["Si", 0.5, 0.3333, 0.1739], ["Si", 0.6667, 0.6667, 0.1739], ["Si", 0.8333, 0.0, 0.1739], ["Si", 0.6667, 0.1667, 0.1739], ["Si", 0.8333, 0.5, 0.1739], ["Si", 0.0, 0.8333, 0.1739], ["Si", 0.0, 0.3333, 0.1739], ["C", 1.0, 0.5, 0.1883], ["C", 0.1667, 0.8333, 0.1883], ["C", 0.0, 0.0, 0.1883], ["C", 0.1667, 0.3333, 0.1883], ["C", 0.3333, 0.6667, 0.1883], ["C", 0.3333, 0.1667, 0.1883], ["C", 0.5, 0.5, 0.1883], ["C", 0.6667, 0.8333, 0.1883], ["C", 0.5, 1.0, 0.1883], ["C", 0.6667, 0.3333, 0.1883], ["C", 0.8333, 0.6667, 0.1883], ["C", 0.8333, 0.1667, 0.1883], ["Si", 1.0, 0.5, 0.2319], ["Si", 0.1667, 0.8333, 0.2319], ["Si", 0.0, 0.0, 0.2319], ["Si", 0.1667, 0.3333, 0.2319], ["Si", 0.3333, 0.6667, 0.2319], ["Si", 0.3333, 0.1667, 0.2319], ["Si", 0.5, 0.5, 0.2319], ["Si", 0.6667, 0.8333, 0.2319], ["Si", 0.5, 1.0, 0.2319], ["Si", 0.6667, 0.3333, 0.2319], ["Si", 0.8333, 0.6667, 0.2319], ["Si", 0.8333, 0.1667, 0.2319], ["C", 0.1667, 0.6667, 0.2464], ["C", 0.3333, 0.0, 0.2464], ["C", 0.1667, 0.1667, 0.2464], ["C", 0.3333, 0.5, 0.2464], ["C", 0.5, 0.8333, 0.2464], ["C", 0.5, 0.3333, 0.2464], ["C", 0.6667, 0.6667, 0.2464], ["C", 0.8333, 0.0, 0.2464], ["C", 0.6667, 0.1667, 0.2464], ["C", 0.8333, 0.5, 0.2464], ["C", 0.0, 0.8333, 0.2464], ["C", 0.0, 0.3333, 0.2464], ["H", 0.1667, 0.6667, 0.2711], ["H", 0.3333, 0.0, 0.2711], ["H", 0.1667, 0.1667, 0.2711], ["H", 0.3333, 0.5, 0.2711], ["H", 0.5, 0.8333, 0.2711], ["H", 0.5, 0.3333, 0.2711], ["H", 0.6667, 0.6667, 0.2711], ["H", 0.8333, 0.0, 0.2711], ["H", 0.6667, 0.1667, 0.2711], ["H", 0.8333, 0.5, 0.2711], ["H", 0.0, 0.8333, 0.2711], ["H", 0.0, 0.3333, 0.2711], ["O", 0.7066, 0.6536, 0.9095], ["Hf", 0.9779, 0.1663, 0.7012], ["O", 0.0341, 0.9516, 0.7925], ["O", 0.4881, 0.2886, 0.8562], ["O", 0.3334, 0.1553, 0.6688], ["O", 0.6521, 0.169, 0.9136], ["Hf", 0.3262, 0.8551, 0.8177], ["Hf", 0.5167, 0.7828, 0.7011], ["O", 0.5236, 0.996, 0.6696], ["O", 0.9782, 0.9341, 0.9007], ["O", 0.4973, 0.4867, 0.6725], ["O", 0.5664, 0.8257, 0.8961], ["O", 0.1639, 0.6603, 0.7285], ["O", 0.1459, 0.8287, 0.8426], ["O", 0.9314, 0.7387, 0.7349], ["O", 0.1983, 0.2789, 0.9084], ["O", 0.2184, 0.9792, 0.7188], ["Si", 0.5541, 0.5304, 0.9255], ["O", 0.4073, 0.0479, 0.842], ["Hf", 0.2035, 0.0452, 0.7629], ["O", 0.2184, 0.5898, 0.8871], ["Hf", 0.5473, 0.2163, 0.8124], ["O", 0.868, 0.4641, 0.7594], ["O", 0.9998, 0.0089, 0.6695], ["O", 0.6535, 0.8011, 0.7931], ["O", 0.1783, 0.6243, 0.8296], ["O", 0.4972, 0.0139, 0.9608], ["Hf", 0.0189, 0.9205, 0.8389], ["O", 0.677, 0.4948, 0.7271], ["O", 0.8497, 0.6776, 0.9626], ["O", 0.8529, 0.693, 0.6691], ["O", 0.1694, 0.8526, 0.9634], ["Hf", 0.2159, 0.4694, 0.9261], ["O", 0.4375, 0.8683, 0.7316], ["O", 0.3592, 0.5348, 0.8221], ["O", 0.3096, 0.2429, 0.7251], ["O", 0.6526, 0.449, 0.8196], ["Hf", 0.1711, 0.5199, 0.6992], ["O", 0.1444, 0.3236, 0.6714], ["O", 0.0741, 0.7276, 0.9067], ["O", 0.3119, 0.6879, 0.7804], ["Hf", 0.6612, 0.1722, 0.6943], ["Hf", 0.0088, 0.8201, 0.9368], ["O", 0.342, 0.0808, 0.8998], ["Si", 0.2894, 0.7758, 0.7504], ["Hf", 0.0086, 0.8447, 0.6941], ["O", 0.7715, 0.6562, 0.7778], ["Hf", 0.7665, 0.8444, 0.8845], ["O", 0.1427, 0.3154, 0.9627], ["O", 0.0924, 0.4022, 0.7902], ["O", 0.9775, 0.4856, 0.9611], ["O", 0.4794, 0.8288, 0.8395], ["Hf", 0.481, 0.1839, 0.9336], ["O", 0.3425, 0.1759, 0.9639], ["Hf", 0.8354, 0.3546, 0.9288], ["O", 0.9951, 0.3302, 0.9144], ["O", 0.9946, 0.0189, 0.7304], ["O", 0.4253, 0.5441, 0.908], ["O", 0.0659, 0.3442, 0.7277], ["O", 0.3356, 0.675, 0.6687], ["O", 0.8438, 0.4636, 0.8851], ["O", 0.4697, 0.4844, 0.7667], ["O", 0.5002, 0.1682, 0.7172], ["O", 0.8425, 0.0653, 0.7783], ["O", 0.3069, 0.6263, 0.9599], ["O", 0.5174, 0.0059, 0.7963], ["O", 0.5169, 0.5097, 0.9615], ["Hf", 0.8257, 0.868, 0.7601], ["O", 0.3792, 0.173, 0.7859], ["O", 0.8764, 0.7023, 0.8566], ["O", 0.8158, 0.0331, 0.9068], ["O", 0.5595, 0.3895, 0.9114], ["O", 0.006, 0.9996, 0.9616], ["Si", 0.3461, 0.131, 0.865], ["O", 0.6605, 0.8343, 0.6676], ["Hf", 0.5761, 0.5833, 0.8025], ["Si", 0.345, 0.1331, 0.7046], ["O", 0.1533, 0.8326, 0.668], ["O", 0.8306, 0.9463, 0.8432], ["O", 0.3816, 0.5789, 0.717], ["O", 0.242, 0.8748, 0.7725], ["O", 0.7525, 0.2292, 0.8049], ["Hf", 0.6372, 0.978, 0.9315], ["O", 0.6688, 0.3291, 0.962], ["O", 0.6796, 0.8037, 0.7283], ["O", 0.0219, 0.5023, 0.6693], ["O", 0.8011, 0.1747, 0.7263], ["Hf", 0.0465, 0.6362, 0.8687], ["O", 0.1928, 0.102, 0.8512], ["O", 0.6838, 0.3285, 0.6682], ["O", 0.596, 0.6335, 0.8545], ["Hf", 0.8997, 0.294, 0.7678], ["Si", 0.2281, 0.5437, 0.804], ["Hf", 0.4766, 0.4555, 0.721], ["O", 0.6601, 0.8492, 0.9614], ["Hf", 0.0177, 0.1475, 0.9275], ["O", 0.8339, 0.1607, 0.6683], ["Si", 0.8143, 0.5776, 0.7496], ["Hf", 0.6796, 0.498, 0.8673], ["O", 0.823, 0.1607, 0.96], ["Hf", 0.6898, 0.9897, 0.811], ["Hf", 0.4164, 0.6553, 0.8668]]}, "definitions": "The barrier for holes is the channel's valence edge less the insulator's, and that for electrons is the insulator's conduction edge less the channel's. By our own rule, the glass's valence edge passes over one filled level for every 20 anions, which in oxides usually puts it 0.2 to 0.7 eV under the highest, and with nitrogen can put it further. Its conduction edge passes over up to as many empty levels that are spread over fewer than ten atoms.", "run_times": ["r²SCAN and HSE06 on the channel's crystal (8 atoms): 8 s on 16 vCPUs (Intel Xeon).", "melt, quench and vibrations of the glass with PET-MAD, 6 runs (105 atoms): 2,193 to 2,435 s each on 4 vCPUs (AMD EPYC).", "r²SCAN relaxation of the glass in the DFT code, 6 runs (105 atoms): 224 to 977 s each on 16 vCPUs (AMD EPYC, Intel Xeon).", "levels of the glass in the DFT code, once with HSE06 and twice with dielectric-dependent PBE0, 6 runs (105 atoms): 405 to 776 s each on 16 vCPUs (AMD EPYC, Intel Xeon).", "melt and quench of the insulator on the channel with PET-MAD, 10 runs (270 atoms): 1,029 to 2,276 s each on 16 vCPUs (AMD EPYC).", "r²SCAN relaxation of the stack in the DFT code, 10 runs (366 atoms): 193 to 1,001 s each on 16 vCPUs (AMD EPYC, Intel Xeon)."]}